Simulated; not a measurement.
{"formula": "CdBeSe2", "space_group": "Pna2_1", "property": "point defect", "of": {"defect": "Li on Cd's site"}, "method": {"name": "DD-RSH-CAM supercell at one k-point, with the atoms held where r²SCAN left them after a search in PBEsol, and corrected for its size", "program": "VASP 6.6.1, with our DFT code for the band gap and the permittivities, and pydefect 0.10.1 for the correction", "known_error": "Four deep acceptors' levels were 0.4 to 1.2 eV deeper than measured."}, "notes": ["Charges from +1 to −1 were calculated, in a supercell of 64 atoms whose images lie 12.4 Å apart. There, at one mean-value k-point, away from Γ, VASP relaxed eight defect structures with PBEsol, and then, with r²SCAN, the best at each charge that the defect held. A relaxation stops, often at its first step in the second functional, once it is predicted to gain under 4 meV more in the first or 8 meV in the second, and that gain is counted. One that runs out of steps may have up to 50 meV left. The size correction (after Kumagai and Oba) uses a static permittivity of 9.0 to 9.7 by axis.", "The remaining notes are on the crystal's structure and ground state.", "The gap in r²SCAN is typically 20 to 30% too narrow, by our tests."], "caution": "Some of these results are doubtful; see the notes after them.", "values": {"stable_charges": null, "transition_levels": null}, "structure": {"cell": {"a": 6.785, "b": 8.032, "c": 6.525}, "sites": [["Cd", "4a", 0.0887, 0.1227, 0], ["Be", "4a", 0.0719, 0.6258, 0.0014], ["Se", "4a", 0.0534, 0.5982, 0.6575], ["Se", "4a", 0.109, 0.1518, 0.5961]], "relaxed_in": "r²SCAN", "starting_structure": "a calculated one from the Alexandria database"}, "ground_state": {"method": "r²SCAN", "program": "our DFT code", "energy_above_hull_meV_per_atom": 26, "magnetic_order": "none"}, "notes_on_the_results": {"notes": ["VASP then ran DD-RSH-CAM on two of the defect's structures and on the perfect cell, with the atoms held. Those are the states that were stable in r²SCAN or might become so, and the hybrid hasn't tested any other charge. The valence-band top is the perfect cell's highest level, moved by r²SCAN's step from its k-point to the true top, and the gap of 3.3 eV is DD-RSH-CAM's by our DFT code. DD-RSH-CAM's share of exact exchange falls from 100% at short range to 16% at long range, which is the inverse of the crystal's electronic permittivity, and is half way between at 0.4 Å.", "Its levels in DD-RSH-CAM aren't settled, since at a charge of 0 a carrier has a wide orbital, which in so small a cell gains up to 0.3 eV too much by exchange with itself.", "Counting from the valence-band top, the study from r²SCAN's energies, in HSE06's gap of 2.8 eV, has (0/−1) at 0.29 eV. That puts (0/−1) 2.52 eV below HSE06's conduction-band bottom. That study's energy at a charge of 0 isn't plain r²SCAN's, whose self-interaction tends to spread a carrier. The trapped hole's energy is taken from its orbital, as calculated in the same structure without that carrier.", "These further numbers aren't settled. By DD-RSH-CAM's own states, at 0 and −1, (0/−1) lies 0.30 eV above the valence-band top. The energy of so spread a hole depends on the cell. At its one k-point, the perfect crystal's highest filled level lies 0.14 eV below the valence-band top, and the hole gains up to 0.26 eV by exchange with itself."]}, "run_times": {"this_property": ["Our DFT code, r²SCAN DFPT permittivity and Born charges with their ground state (16 atoms, 48 k-points, further k-points of its own for the field's response): 68 s on 16 vCPUs (AMD EPYC).", "Our DFT code, RPA@r²SCAN dielectric matrix at one q-point with its ground state (16 atoms, 2 k-points, 1,483 empty bands, 150 eV screening cutoff): 55 s on 16 vCPUs (AMD EPYC).", "Our DFT code, DD-RSH-CAM single point (16 atoms, 36 k-points): 2.7 min on 16 vCPUs (AMD EPYC).", "Our DFT code, r²SCAN single point (16 atoms, 36 k-points): 16 s on 4 vCPUs (AMD EPYC).", "Our DFT code, HSE06 single point (16 atoms, 36 k-points): 1.8 min on 16 vCPUs (AMD EPYC).", "Our DFT code, r²SCAN single point with band energies (16 atoms, 54 k-points, bands at 4 k-points): 22 s on 4 vCPUs (AMD EPYC).", "Our DFT code, r²SCAN DFPT Γ-point phonons, permittivity and Born charges with their ground state (16 atoms, 48 k-points, further k-points of its own for the field's response): 2.9 min on 16 vCPUs (AMD EPYC).", "pydefect, finite-size charge corrections, 16 runs: 2 s each on 4 vCPUs (AMD EPYC), summing to 32 s.", "Its runs, timed or not, include those on the perfect crystal, and the semilocal search for the defect's structures."]}}